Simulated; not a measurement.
{"formula": "C12H20N2O2", "space_group": "P-1", "property": "Bader charges", "method": {"name": "r²SCAN+rVV10, with Bader's analysis of the density", "program": "our DFT code", "known_error": "In our tests on over 100 crystals, our DFT code's and VASP's mean charges of an element differed by 0.01 e in the median, and by about 0.3 e at most, in perchlorates, where our DFT code's match a calculation with all the electrons."}, "notes": ["Sites are numbered by element in the order of the structure's list, and are given only where an element's atoms differ by 0.05 e or more.", "A Bader charge is not an oxidation state: in a salt it's usually smaller, and in an alloy it also counts how the atoms share the space.", "Our own script averages the atoms' charges, and gives any maximum of the density on a bond between two like atoms of a non-metal or metalloid to those atoms.", "The remaining notes are on the crystal's structure and ground state.", "In a crystal of molecules, the gap in r²SCAN+rVV10 was typically 35 to 45% narrower than by G₀W₀ in our tests."], "values": {"mean_charges_e": {"C": 0.35, "H": 0.04, "O": -1.23, "N": -1.31}, "charges_of_unlike_sites_e": {"C1": 0.03, "C2": 0.03, "C3": 1.34, "C4": -0.01, "C5": 0.37, "C6": -0.01, "C7": 0.38, "C8": -0.03, "C9": 1.55, "C10": 0.54, "C11": 0.03, "C12": 0.02, "H1": 0.02, "H2": -0.01, "H3": -0.01, "H4": 0.5, "H5": 0.06, "H6": 0.0, "H7": 0.02, "H8": -0.01, "H9": 0.06, "H10": 0.0, "H11": 0.01, "H12": 0.14, "H13": 0.0, "H14": 0.04, "H15": -0.01, "H16": 0.0, "H17": 0.0, "H18": 0.02, "H19": 0.03, "H20": -0.01}, "mean_basin_volumes_Å3": {"C": 8.3, "H": 6.6, "O": 17.4, "N": 12.0}}, "structure": {"cell": {"a": 4.804, "b": 9.708, "c": 12.911, "alpha": 97.16, "beta": 92.05, "gamma": 102.58}, "sites": [["C", "2i", 0.0122, 0.0885, 0.1762], ["C", "2i", 0.0228, 0.7932, 0.7396], ["C", "2i", 0.1928, 0.2085, 0.5954], ["C", "2i", 0.236, 0.1446, 0.102], ["C", "2i", 0.2402, 0.8434, 0.6622], ["C", "2i", 0.2463, 0.7168, 0.0668], ["C", "2i", 0.3054, 0.4295, 0.7324], ["C", "2i", 0.3258, 0.1578, 0.5044], ["C", "2i", 0.4215, 0.6144, 0.4238], ["C", "2i", 0.4427, 0.7376, 0.5096], ["C", "2i", 0.4578, 0.7202, 0.1582], ["C", "2i", 0.4781, 0.5712, 0.1783], ["H", "2i", 0.071, 0.0022, 0.2131], ["H", "2i", 0.0331, 0.6565, 0.0799], ["H", "2i", 0.0839, 0.7074, 0.7767], ["H", "2i", 0.0869, 0.6389, 0.5714], ["H", "2i", 0.0892, 0.3807, 0.7508], ["H", "2i", 0.1777, 0.2299, 0.0642], ["H", "2i", 0.1831, 0.2547, 0.3034], ["H", "2i", 0.1936, 0.9579, 0.8675], ["H", "2i", 0.1848, 0.9315, 0.6269], ["H", "2i", 0.2634, 0.0617, 0.0404], ["H", "2i", 0.2279, 0.824, 0.0551], ["H", "2i", 0.2491, 0.0544, 0.4586], ["H", "2i", 0.2681, 0.5105, 0.1949], ["H", "2i", 0.31, 0.5383, 0.7177], ["H", "2i", 0.3111, 0.6666, -0.0062], ["H", "2i", 0.3302, 0.2193, 0.8566], ["H", "2i", 0.4439, 0.1887, 0.1442], ["H", "2i", 0.3926, 0.7771, 0.2286], ["H", "2i", 0.4547, 0.8837, 0.7009], ["H", "2i", 0.4603, 0.4869, 0.8925], ["O", "2i", -0.0187, 0.1526, 0.6374], ["O", "2i", 0.2391, 0.5033, 0.4103], ["N", "2i", 0.25, 0.7272, 0.5806], ["N", "2i", 0.3554, 0.3483, 0.6358]], "relaxed_in": "r²SCAN+rVV10", "starting_structure": "a measured one from the Crystallography Open Database"}, "ground_state": {"method": "r²SCAN+rVV10", "program": "our DFT code", "energy_above_hull_meV_per_atom": 108, "magnetic_order": "none"}, "notes_on_the_results": {"notes": ["The remaining notes are on the crystal's structure and ground state.", "Its volume ends 7% smaller than in the measured structure from which it began. The calculation leaves out thermal and zero-point expansion."]}, "run_times": {"this_property": ["Our DFT code, r²SCAN+rVV10 single point with Bader charges (72 atoms, 72 k-points): 51 s on 16 vCPUs (Intel Xeon)."]}}